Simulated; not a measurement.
{"formula": "MgAg4Sn", "space_group": "C2/m", "property": "electric field gradients and quadrupole couplings", "method": {"name": "r²SCAN", "program": "dft", "known_error": "In our tests on 74 crystals, 83 quadrupole couplings of various elements lay typically 10% from the measured ones, and within 25% four times in five, though small ones can be far off."}, "notes": ["The gradients are for atoms at rest. Vzz is the tensor's principal value of largest size. A coupling is the size of eQVzz/h, for the isotope's tabulated quadrupole moment Q (Stone, IAEA, INDC(NDS)-0833, 2021). A site's number counts its element's sites in the structure's order.", "Spin–orbit coupling is left out, which can move the gradients at and beside Sn. In our tests it moved some heavy elements' by next to nothing, and Bi's in Bi₂Se₃ by over half.", "The remaining notes are on the crystal's structure and ground state.", "r²SCAN puts grey tin, the reference for Sn, about 0.1 eV per atom too far below white tin, the metal (against the real difference in Mehl et al., arXiv:2010.07168). So a metal's formation energy can be about 0.1 eV too high for each Sn atom, as our fit to measured intermetallics also finds, with a wide scatter. That changes its energy above the hull only where elemental Sn is a competing phase."], "caution": "Some of these results are doubtful; see the notes after them.", "structure": {"cell": {"a": 9.244, "b": 4.141, "c": 6.076, "beta": 106.95}, "sites": [["Mg", "2a", 0, 0, 0], ["Ag", "4i", 0.3312, 0, 0.6752], ["Ag", "4i", 0.3341, 0, 0.1551], ["Sn", "2c", 0, 0, 0.5]], "relaxed_in": "r²SCAN", "starting_structure": "a calculated one from the Alexandria database"}, "values": {"sites": {"Mg": {"Vzz_1e21_V_per_m2": 0.4, "asymmetry": 0.96, "Vzz_axis": "towards a neighbouring Sn", "isotope": "25Mg", "quadrupole_coupling_size_MHz": 1.9, "highest_NQR_line_MHz": 0.506}, "Ag1": {"Vzz_1e21_V_per_m2": 1.31, "asymmetry": 0.67}, "Ag2": {"Vzz_1e21_V_per_m2": -1.64, "asymmetry": 0.81}, "Sn": {"Vzz_1e21_V_per_m2": 3.67, "asymmetry": 0.94}}}, "ground_state": {"method": "r²SCAN", "program": "dft", "energy_above_hull_meV_per_atom": 29, "magnetic_order": "none"}, "notes_on_the_results": {"notes": ["At Ag1, Ag2 and Sn, a coarser mesh of k-points may change the gradient by up to a quarter, or by 0.04 × 10²¹ V/m² where it is small.", "Where the asymmetry is near 1, Vzz's sign and axis say little."]}, "run_times": {"this_property": ["r²SCAN single point with electric field gradients, 2 runs (6 atoms): 18 s (1,944 k-points) and 37 s (3,840 k-points) on 16 vCPUs (AMD EPYC)."]}}